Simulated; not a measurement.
{"formula": "Ca2MnTiO6", "space_group": "I4/m", "property": "electronic permittivity and Born charges", "method": {"name": "HSE06 perturbation theory, with the ions held, on the structure from r²SCAN+U (U = 1.7 eV on Mn and 1.4 eV on Ti), in its magnetic order", "program": "dft", "known_error": "In our tests of HSE06 on 15 magnetic insulators, beside four in which it gave no value or didn't finish, the electronic permittivity was typically 6% from the measured one, and no crystal's mean error was much over 10%, except in two compounds of Eu, whose values were 20 and 51% too high."}, "notes": ["The indices and the reflectance, at normal incidence, hold well below the gap and above the vibrations, and the polarisability is by Clausius and Mossotti's relation. A single permittivity is a mean over directions, and the single index and the reflectance follow from the mean electronic permittivity. The principal indices are listed lowest first, and the birefringence is their spread.", "Tensors have x along a and y in the plane of a and b, and a Born tensor is that of the atom at its site's listed position, with a row for each direction of the field. An element's sites are numbered in the structure's order.", "The remaining notes are on the crystal's structure and ground state.", "A real form can lie above another if it is made at high pressure or temperature. DFT can also misrank two forms, as r²SCAN puts rutile above anatase, and hcp Co above bcc.", "In our tests on oxides, the gap in r²SCAN with a U missed measured ones by 0.5 eV on average, and was about as often too wide as too narrow.", "r²SCAN+U can choose the wrong magnetic order, or give one to a crystal that really has none."], "caution": "Some of these results are doubtful; see the notes after them.", "values": {"electronic_permittivity": 5.71, "refractive_index": 2.39, "principal_refractive_indices": [2.383, 2.394, 2.394], "birefringence": 0.012, "reflectance_below_the_gap": 0.168, "electronic_polarisability_Å3_per_formula_unit": 15.7, "electronic_permittivity_tensor": [[5.73, 0, 0], [0, 5.73, 0], [0, 0, 5.68]], "born_charges_e": [{"site": "Ca", "mean": 2.46, "tensor": [[2.39, 0, 0], [0, 2.39, 0], [0, 0, 2.59]]}, {"site": "Mn", "mean": 5.54, "tensor": [[5.56, 0.55, 0], [-0.55, 5.56, 0], [0, 0, 5.51]]}, {"site": "Ti", "mean": 7.33, "tensor": [[7.32, -1.01, 0], [1.01, 7.32, 0], [0, 0, 7.34]]}, {"site": "O1", "mean": -2.93, "tensor": [[-1.66, 0.01, 0], [-0.01, -1.66, 0], [0, 0, -5.47]]}, {"site": "O2", "mean": -2.98, "tensor": [[-3.63, -1.71, 0], [-1.92, -3.54, 0], [0, 0, -1.77]]}]}, "structure": {"cell": {"a": 5.294, "c": 7.662}, "sites": [["Ca", "4d", 0, 0.5, 0.25], ["Mn", "2a", 0, 0, 0], ["Ti", "2b", 0, 0, 0.5], ["O", "4e", 0, 0, 0.2463], ["O", "8h", 0.1928, 0.2999, 0]], "relaxed_in": "r²SCAN+U (U = 1.7 eV on Mn and 1.4 eV on Ti)", "starting_structure": "a calculated one from the Open Quantum Materials Database"}, "ground_state": {"method": "r²SCAN+U", "program": "dft", "energy_above_hull_meV_per_atom": 13, "magnetic_order": "antiferromagnetic"}, "notes_on_the_results": {"notes": ["The structure's stability wasn't tested in HSE06. In r²SCAN+U a vibration at Γ is imaginary, at 95i cm⁻¹.", "The remaining notes are on the crystal's structure and ground state.", "The crystal lies 13 meV per atom above another structure of this formula, one from the Materials Project in space group P2_1/c."]}, "run_times": {"this_property": ["HSE06 single point (20 atoms, 36 k-points, spin-polarised): 20 s on 16 vCPUs (Intel Xeon).", "HSE06 DFPT permittivity and Born charges with their ground state (20 atoms, 36 k-points, further k-points of its own for the field's response, spin-polarised): 5.0 min on 32 vCPUs (Intel Xeon).", "Together these used 2.7 vCPU-hours."]}}